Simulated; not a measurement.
{"formula": "Ba2LaGaSe5", "space_group": "Cmc2_1", "property": "relaxed structure and formation energy", "method": {"name": "r²SCAN+rVV10", "program": "dft"}, "notes": ["The hull is built from a list of measured and predicted phases of these elements, in the same method. Most of those were relaxed by a learned potential and then loosely by DFT, which in a few left the potential's cell as it was.", "A label such as Ba1 counts that element's sites, in the structure's order.", "The formation energy is relative to bcc Ba, double hcp La, α-Ga and trigonal Se.", "The gap in r²SCAN+rVV10 is typically 20 to 30% too narrow, by our tests."], "caution": "Some of these results are doubtful; see the notes after them.", "structure": {"cell": {"a": 4.285, "b": 18.936, "c": 13.461}, "sites": [["Ba", "4a", 0, 0.1187, 0], ["Ba", "4a", 0, 0.1243, 0.3495], ["La", "4a", 0, 0.1984, 0.6552], ["Ga", "4a", 0, 0.4457, 0.2691], ["Se", "4a", 0, 0.0322, 0.6711], ["Se", "4a", 0, 0.2987, 0.006], ["Se", "4a", 0, 0.3201, 0.3156], ["Se", "4a", 0, 0.3503, 0.6738], ["Se", "4a", 0, 0.4957, 0.9228]], "relaxed_in": "r²SCAN+rVV10", "before_relaxation": {"source": "a guess, made by putting other elements into a known structure and scaling its cell", "space_group": "Cmc2_1", "cell": {"a": 4.314, "b": 19.2, "c": 13.577}, "sites": [["Ba", "4a", 0, 0.1184, 0], ["Ba", "4a", 0, 0.1336, 0.3681], ["La", "4a", 0, 0.2113, 0.6628], ["Ga", "4a", 0, 0.4467, 0.244], ["Se", "4a", 0, 0.0531, 0.6289], ["Se", "4a", 0, 0.2909, 0.0272], ["Se", "4a", 0, 0.3112, 0.3079], ["Se", "4a", 0, 0.3539, 0.6807], ["Se", "4a", 0, 0.4954, 0.9147]]}}, "values": {"formation_energy_eV_per_atom": -1.942, "energy_above_hull_meV_per_atom": 28, "cohesive_energy_eV_per_atom": 4.74, "band_gap_eV": 1.26, "gap_is_direct": true, "least_direct_gap_eV": 1.26, "density_g_per_cm3": 5.34, "volume_Å3_per_atom": 30.34, "magnetic_order": "none", "dimensions_of_bonding": 3, "is_polar": true, "nearest_neighbours_Å": {"Ga–Se": 2.35, "La–Se": 2.89, "Ba–Se": 3.23}, "neighbours": {"Ba1 and Ba2": "8 Se at 3.23 to 3.81 Å", "La": "6 Se at 2.89 to 3.16 Å [LaSe₆ octahedron, angles 81 to 94°]", "Ga": "4 Se (1 at 2.35, 1 at 2.46 and 2 at 2.55 Å) [GaSe₄ tetrahedron, angles 103 to 114°]", "Se1": "2 Ga at 2.55 Å (114° apart), 1 La at 3.16 Å and 2 Ba at 3.67 and 3.81 Å", "Se2": "2 La at 2.94 Å (94° apart) and 3 Ba (2 at 3.34 and 1 at 3.41 Å)", "Se3": "1 Ga at 2.46 Å, 2 La at 3.06 Å and 3 Ba (2 at 3.48 and 1 at 3.74 Å)", "Se4": "1 La at 2.89 Å and 4 Ba at 3.23 Å", "Se5": "1 Ga at 2.35 Å and 4 Ba (2 at 3.28 and 2 at 3.33 Å)"}, "shortest_distances_of_other_pairs_Å": {"La–Ga": 3.79, "Ba–Ga": 3.97}, "lowest_mixture_of_other_formulas": [{"formula": "BaLa2Se4", "space_group": "I-42d", "share_of_atoms": 0.389, "formation_energy_eV_per_atom": -2.383, "structure_is_from": "the Materials Project"}, {"formula": "Ba2Ga2Se5", "space_group": "Pbca", "share_of_atoms": 0.333, "formation_energy_eV_per_atom": -1.531, "structure_is_by_analogy": true}, {"formula": "Ba5Ga2Se8", "space_group": "Cmce", "share_of_atoms": 0.278, "formation_energy_eV_per_atom": -1.884, "structure_is_from": "the Materials Project"}], "energy_above_that_mixture_meV_per_atom": 19}, "notes_on_the_results": {"notes": ["DFT reaches this structure both by itself and after a learned potential has taken the relaxation's first steps. No distortion of lower symmetry was looked for, except any that an order of spins or orbitals brings, so the crystal may be unstable against one.", "The crystal's relaxation moved far from the starting structure.", "Through its 8 Se, Ba1 shares faces with 3 Ba, edges with 3 Ba, 3 La and 2 Ga, and corners with 4 Ba, 3 La and 2 Ga. Through its 8 Se, Ba2 shares faces with 3 Ba, edges with 3 Ba, 3 La and 2 Ga, and corners with 4 Ba, 3 La and 1 Ga. Through its 6 Se, La shares edges with 6 Ba, 2 La and 2 Ga, and corners with 6 Ba. Through its 4 Se, Ga shares edges with 4 Ba and 2 La, and corners with 3 Ba and 2 Ga (Ga–Se–Ga 114°).", "The crystal lies 28 meV per atom above another structure of this formula, one from OQMD in space group Pnma. That structure has a formation energy of −1.969 eV per atom and 29.0 Å³ per atom, and is listed with 36 atoms in its primitive cell. On its own mesh of k-points, that structure's gap is 2.2 eV in r²SCAN+rVV10.", "No moments survive from a start with parallel spins.", "The band gap is direct, at Γ."], "on_the_method": {"known_error": "On compounds with a large volume per atom in our tests, it missed measured formation enthalpies by 0.06 eV per atom and volumes by 1.7% on average. Its competing phases and elements may have used any of our builds. Put on one zero, their energies agreed within 0.13 meV per atom in nine of ten, but about one magnetic run in fifty ended in another state."}}, "run_times": {"relaxation_and_ground_state": ["The learned potential PET-MAD, first guess at the structure, which DFT may not use (18 atoms): 14 s on 4 vCPUs (AMD EPYC).", "r²SCAN+rVV10 single point, 2 runs (18 atoms, 20 k-points, spin-polarised): 77 to 79 s each on 4 vCPUs (Intel Xeon).", "r²SCAN+rVV10 single point (18 atoms, 80 k-points): 33 s on 16 vCPUs (Intel Xeon).", "r²SCAN+rVV10 relaxation, 2 runs (18 atoms, 20 k-points, 7 steps): 41 to 48 s each on 16 vCPUs (Intel Xeon).", "r²SCAN+rVV10 single point with band energies (18 atoms, 20 k-points, bands at 54 k-points): 39 s on 16 vCPUs (Intel Xeon).", "r²SCAN+rVV10 single point with band energies (18 atoms, 20 k-points, bands at 5 k-points): 35 s on 4 vCPUs (Intel Xeon).", "Together these used 57 vCPU-minutes."]}}